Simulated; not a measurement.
{"formula": "PrNiIn", "space_group": "P-62m", "property": "plasma frequency and Fermi velocity", "method": {"name": "r²SCAN", "program": "Our DFT code and BoltzTraP2 26.3.1", "known_error": "In our tests on 28 metals, its plasma frequencies missed the measured ones by 13% in the median and were mostly too high, most of all in the magnets Fe and FeSn, at 1.7 and 2.6 times the measured."}, "notes": ["BoltzTraP2 interpolated the bands from 228 irreducible k-points. The sums over the Fermi surface are at 300 K, without spin–orbit coupling. The plasma frequency is Drude's, unscreened. All electrons are taken to have one mean free path λ, which isn't calculated. Correlations that make electrons heavier are left out.", "The remaining notes are on the crystal's structure and ground state.", "Pr is calculated as trivalent, with its 4f electrons held in the core, so their moment and levels are left out. Its PAW file is pslibrary's, regenerated with an added f projector that was set by agreement with VASP."], "caution": "The crystal's structure or ground state is in some doubt; see the notes after the results.", "values": {"plasma_frequency_eV": 3.27, "rms_fermi_velocity_1e5_m_per_s": 2.88, "resistivity_times_mean_free_path_1e-16_ohm_m2": 16.0, "lowest_plasma_frequency_eV": 2.8, "highest_plasma_frequency_eV": 4.06, "resistivity_times_mean_free_path_along_best_axis_1e-16_ohm_m2": 10.2, "resistivity_times_mean_free_path_along_worst_axis_1e-16_ohm_m2": 22.6}, "structure": {"cell": {"a": 7.532, "c": 3.99}, "sites": [["Pr", "3f", 0.4154, 0, 0], ["Ni", "1a", 0, 0, 0], ["Ni", "2d", "1/3", "2/3", 0.5], ["In", "3g", 0.7562, 0, 0.5]], "relaxed_in": "r²SCAN", "starting_structure": "a calculated one from the Materials Project"}, "ground_state": {"method": "r²SCAN", "program": "our DFT code", "energy_above_hull_meV_per_atom": 7, "magnetic_order_without_4f_moments": "none"}, "notes_on_the_results": {"notes": ["The plasma frequency is 2.80 eV in the ab plane and 4.06 along c, with a root mean square of 3.27. On their own k-mesh, these sums have 1.07 states per eV and atom at the Fermi level.", "The resistivity times λ is 22.6 × 10⁻¹⁶ Ω m² in the ab plane and 10.2 along c, with a harmonic mean of 16.0.", "The remaining notes are on the crystal's structure and ground state.", "Learned potentials relaxed some other structures of this formula and put them higher, and DFT didn't calculate them, so one may still be lower."]}, "run_times": {"this_property": ["Our DFT code, r²SCAN single point with band energies, 2 runs (9 atoms, 270 k-points): 20 s (bands at 49 k-points) and 33 s (bands at 108 k-points) on 4 vCPUs (AMD EPYC).", "Our DFT code, r²SCAN single point with band energies, 3 runs (9 atoms, 270 k-points): from 17 s (bands at 228 k-points) to 26 s (bands at 320 k-points) on 16 vCPUs (AMD EPYC), summing to 65 s.", "BoltzTraP2, band interpolation and Boltzmann transport, 3 runs (9 atoms, 6 bands): from 5 s (49 irreducible k-points) to 6 s (228 irreducible k-points) on 4 vCPUs (AMD EPYC), summing to 17 s.", "Together these used 22 vCPU-minutes."]}}